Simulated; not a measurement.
{"formula": "Sr2Pd6SiB", "space_group": "R-3m", "property": "relaxed structure and formation energy", "method": {"name": "r²SCAN", "program": "dft", "known_error": "On alloys and other crystals with few anions or none in our tests, it missed measured formation enthalpies by 0.05 eV per atom and volumes by 1.5% on average. Its competing phases and elements may have used any of our builds. Put on one zero, their energies agreed within 0.13 meV per atom in nine of ten, but about one magnetic run in fifty ended in another state."}, "notes": ["A learned potential took the relaxation's first steps, and DFT finished it. No distortion of lower symmetry was looked for, except any that an order of spins or orbitals brings, so the crystal may be unstable against one.", "The hull is built from a list of measured and predicted phases of these elements, in the same method. Most of those were relaxed by a learned potential and then loosely by DFT, which in a few left the potential's cell as it was.", "In our tests the cohesive energies of 22 transition metals missed by 0.4 eV per atom on average, and a compound carries its elements' errors in proportion.", "The states at the Fermi level are averaged over about 0.1 eV.", "Our list of phases has no other structure of this formula, so none was compared."], "structure": {"cell": {"a": 5.916, "c": 17.907}, "sites": [["Sr", "6c", 0, 0, 0.2789], ["Pd", "18h", 0.1559, 0.8441, 0.1058], ["Si", "3a", 0, 0, 0], ["B", "3b", 0, 0, 0.5]], "relaxed_in": "r²SCAN", "before_relaxation": {"source": "a calculated one from the Alexandria database", "space_group": "R-3m", "cell": {"a": 5.958, "c": 18.086}, "sites": [["Sr", "6c", 0, 0, 0.2784], ["Pd", "18h", 0.157, 0.843, 0.1049], ["Si", "3a", 0, 0, 0], ["B", "3b", 0, 0, 0.5]]}}, "values": {"formation_energy_eV_per_atom": -0.652, "energy_above_hull_meV_per_atom": 26, "cohesive_energy_eV_per_atom": 4.56, "band_gap_eV": 0.0, "states_at_fermi_level_per_eV_per_atom": 0.37, "unenhanced_sommerfeld_coefficient_mJ_per_K2_per_mol_of_atoms": 0.86, "density_g_per_cm3": 7.82, "volume_Å3_per_atom": 18.09, "magnetic_order": "none", "dimensions_of_bonding": 3, "is_polar": false, "nearest_neighbours_Å": {"Pd–B": 2.12, "Pd–Si": 2.48, "Sr–Pd": 3.1}, "neighbours": {"Sr": "12 Pd (6 at 3.10, 3 at 3.40 and 3 at 3.49 Å) and 3 Si at 3.55 Å", "Pd": "1 B at 2.12 Å, 1 Si at 2.48 Å, 6 Pd (2 at 2.77, 2 at 2.84 and 2 at 3.15 Å) and 4 Sr (2 at 3.10, 1 at 3.40 and 1 at 3.49 Å)", "Si": "6 Pd at 2.48 Å and 6 Sr at 3.55 Å [distorted icosahedron]", "B": "6 Pd at 2.12 Å [BPd₆ octahedron, angles 84 to 96°]"}, "shortest_distances_of_other_pairs_Å": {"Sr–Sr": 3.93}, "lowest_mixture_of_other_formulas": [{"formula": "Sr2Pd6Si", "space_group": "R-3m", "share_of_atoms": 0.741, "formation_energy_eV_per_atom": -0.707, "structure_is_by_analogy": true}, {"formula": "SrB6", "space_group": "Pm-3m", "share_of_atoms": 0.103, "formation_energy_eV_per_atom": -0.527, "structure_is_from": "the Materials Project"}, {"formula": "Sr3Pd20Si6", "space_group": "Fm-3m", "share_of_atoms": 0.085, "formation_energy_eV_per_atom": -0.704, "structure_is_from": "Alexandria"}, {"formula": "SrPd4B", "space_group": "Pnma", "share_of_atoms": 0.071, "formation_energy_eV_per_atom": -0.554, "structure_is_from": "the Materials Project"}], "energy_above_that_mixture_meV_per_atom": 26}, "notes_on_the_results": {"notes": ["The formation energy is relative to fcc Sr (ferromagnetic in r²SCAN, unlike the real metal; the moments lower that metal by about 8 meV per Sr atom), fcc Pd (ferromagnetic in r²SCAN, unlike the real metal; the moments lower that metal by about 10 meV per Pd atom), diamond Si and α-rhombohedral B.", "No lower state came from starting with parallel spins."]}, "run_times": {"relaxation_and_ground_state": ["The learned potential PET-MAD, first guess at the structure, which DFT may not use (10 atoms): 15 s on 4 vCPUs (AMD EPYC).", "r²SCAN single point, 5 runs (10 atoms): from 8 s (200 k-points, light settings) to 17 s (675 k-points) on 4 vCPUs (AMD EPYC), summing to 60 s.", "r²SCAN relaxation (10 atoms, 245 k-points, 5 steps): 7 s on 16 vCPUs (AMD EPYC).", "r²SCAN single point with band energies (10 atoms, 245 k-points, bands at 162 k-points): 10 s on 16 vCPUs (AMD EPYC).", "Together these used 9.5 vCPU-minutes."]}}